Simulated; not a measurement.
{"step": "Si–Si + H₂ → Si–H + H–Si", "site": "a vacancy of O", "place": "0.3 Å into the Si from interface 1, the upper (001) face of Si under SiO₂", "stack": "HfO₂/SiO₂ on Si(001)", "series": ["the reactions of one O vacancy (at O99, a vacancy of O) in a stack of HfO₂/SiO₂ on Si(001), by the reagent", "Si–Si + H₂ → Si–H + H–Si, at the vacancy that O99 leaves in a stack of HfO₂/SiO₂ on Si(001), and in stacks of the same bonding, by the channel's share of Ge"], "model": "The clean cell has 289 atoms and is 10.9 × 10.9 Å in the plane. It repeats 16 Å of Si, 6 Å of amorphous SiO₂, 10 Å of amorphous HfO₂ and 6 Å of amorphous SiO₂, with no vacuum. The cell is a periodic stack of 16 Å of Si(001), at its own r²SCAN lattice in the plane, and 10 Å of amorphous HfO₂, of about 9.5 g/cm³, with 6 Å of amorphous SiO₂ between them on each side. The channel's two faces have 24 Si–O and 4 Si–H bonds, and 2 Si–Si between their own atoms. The film has just enough oxygen to close every shell. The learned potentials NEP89 and PET-MAD melted the film and cooled it over about 160 ps, with restraints that kept the faces' chosen bonds, the layers and a small dipole, and kept it from crystallising. It was chosen from several such quenches for a clean gap and a weak field in the channel, in r²SCAN. r²SCAN made and undid 24 defects in it, to let it settle, and relaxed its atoms and its period. A real interface has many local structures, and this is only one model.", "method": "Plane-wave PAW DFT in our DFT code, with waves that fade out about a cutoff of 510 eV and end at 561, the one k-point (¼, ¼, ¼) and 0.01 eV of Gaussian smearing. A model of springs sketched routes for this step, with its possible partners and the sides from which they meet. A learned potential followed those, and proposed 3 routes. The meta-GGA r²SCAN took a single point at each one's top, and relaxed the ends of each, with all atoms free in a fixed lattice. It ran a climbing-image nudged elastic band of five inner images on 2 of them, and the one with about the lowest top is given, with a preference for the named bonds and for low ends. The screened hybrid HSE06 then relaxed that route's ends and band again. The values in the double range-separated hybrid HISS are single points on HSE06's structures. The values in r²SCAN+rVV10 and the GGA RPBE are single points on r²SCAN's structures. The periodic images of each stage's fitted dipole are removed by this study's own model of layered dielectrics. Every functional's start, top and end were solved with a search for lower electronic states. This is one step at one site of one model, and another mechanism can be lower. The energies have no vibrations, tunnelling or temperature.", "known_errors": "Against 10 measured activation energies of H₂'s reaction with dangling bonds and of the H's loss, with zero-point terms, HSE06 was 0.35 eV off on average (16% of their size). That missed our marks, but beat predicting no change between like cases. The others' mean misses were: HISS 0.36 eV (17%), r²SCAN 0.39 eV (18%). At the Si and Ge of a channel, its barriers counted from H₂ in the gas were on average 0.33 eV too low (21%), and its energies to free an H atom 0.48 eV too high (18%). Some of the measured barriers count from H₂ dissolved in the oxide, which could move that first error by 0.1 eV (6%) either way. Those are all in Si, SiGe, SiC or SiO₂, and no other material's, passivant's or step's energy was checked. In 162 cases drawn at random, a wider search from another seed found a top over 0.1 eV lower in r²SCAN for 11, by up to 1.05 eV (65% of its barrier). In 124 cases, VASP's r²SCAN barrier on the same structures differed by 0.01 eV on average (0.9%). A site alone was relaxed once from the clean stack's structure, with no search for lower forms. ", "conventions": "The reaction energy is the end's less the start's. Each is this route's own local minimum, with the reactants or the products side by side, and their lowest form can lie well under it. Atoms keep their numbers in the clean stack, but for added ones and the site's own H, which follow those, and z runs across the layers. Each near atom is given in one periodic image, so a bond may cross the cell's edge. An IAO charge is an atom's charge in our DFT code's intrinsic atomic orbitals.", "bonds_in_HSE06": {"broken": ["Si95–Si96", "Hf140–H291", "H290–H291"], "formed": ["Si95–H290", "Si96–H291"]}, "barrier_eV": {"HSE06": 2.39, "HISS": 2.54, "r²SCAN": 2.35, "r²SCAN+rVV10": 2.36, "RPBE": 2.4}, "reverse_barrier_eV": {"HSE06": 1.56, "HISS": 1.76, "r²SCAN": 1.47, "r²SCAN+rVV10": 1.46, "RPBE": 1.37}, "reaction_energy_eV": {"HSE06": 0.83, "HISS": 0.78, "r²SCAN": 0.88, "r²SCAN+rVV10": 0.9, "RPBE": 1.03}, "eV over the neutral site alone and H₂ in the gas": {"start": {"HSE06": -0.2, "HISS": -0.24, "r²SCAN": -0.26, "r²SCAN+rVV10": -0.35, "RPBE": 0.0}, "top": {"HSE06": 2.19, "HISS": 2.3, "r²SCAN": 2.1, "r²SCAN+rVV10": 2.01, "RPBE": 2.41}, "end": {"HSE06": 0.63, "HISS": 0.54, "r²SCAN": 0.63, "r²SCAN+rVV10": 0.55, "RPBE": 1.04}}, "agreement_of_the_functionals": {"spread_of_the_barrier": "0.19 eV, or 8% of HSE06's barrier", "all_give_the_reaction_energy_one_sign": true}, "paths": {"HSE06": {"distance_along_it_angstrom": [0.0, 0.8, 2.5, 3.36, 5.13, 6.61, 8.23], "uncorrected_energy_eV": [0.0, 0.07, 0.21, 0.34, 2.39, 1.04, 0.83], "lengths_angstrom": {"Si95–Si96": [2.49, 2.49, 2.49, 2.5, 2.91, 3.32, 3.42], "Si95–H290": [4.52, 4.21, 3.16, 2.75, 1.81, 1.52, 1.51], "Si96–H291": [4.73, 4.18, 3.26, 2.77, 1.67, 1.49, 1.47], "Hf140–H291": [2.36, 2.58, 3.52, 4.03, 4.79, 4.86, 5.28], "H290–H291": [0.76, 0.75, 0.75, 0.75, 1.15, 2.03, 1.94]}}, "r²SCAN": {"distance_along_it_angstrom": [0.0, 1.26, 2.44, 3.52, 5.05, 6.59, 8.13], "uncorrected_energy_eV": [0.0, 0.14, 0.22, 0.45, 2.35, 1.02, 0.88], "lengths_angstrom": {"Si95–Si96": [2.49, 2.49, 2.5, 2.52, 2.92, 3.31, 3.43], "Si95–H290": [4.49, 3.74, 3.13, 2.63, 1.82, 1.53, 1.5], "Si96–H291": [4.74, 3.97, 3.25, 2.6, 1.68, 1.49, 1.48], "Hf140–H291": [2.34, 2.89, 3.54, 4.18, 4.79, 4.87, 5.26], "H290–H291": [0.76, 0.75, 0.74, 0.74, 1.14, 2.01, 1.94]}}}, "hydrogen's_vibrations_in_r²SCAN": {"moving_atoms_with_all_others_held": ["H290", "H291"], "harmonic_modes_per_cm": {"start": [185, 227, 345, 536, 904, 4201], "top": ["1153i", 663, 833, 1007, 1439, 1801], "end": [432, 681, 786, 1134, 1992, 2197], "H₂ in the gas": [4437]}, "zero_point_energy_to_add_eV": {"barrier": {"H": -0.041, "D": -0.029}, "top_over_H₂_in_the_gas": {"H": 0.08, "D": 0.06}, "reverse_barrier": {"H": -0.092, "D": -0.065}, "reaction_energy": {"H": 0.051, "D": 0.036}}}, "rates": {"about": "Estimates as (kT/h) exp(−barrier/kT), with any zero-point term above, and with no entropy or tunnelling. They are for atoms that already lie as at that end, so the supply of a reactant isn't in them. A barrier under 0.15 eV has none, nor has a path with no top between its ends, or an end that is held or that lies over a dip. The isotope ratio is from the harmonic partition functions of the modes above. An error of 0.1 eV is a factor of 18 at 125 °C, and of 6 at 400 °C.", "forward at 125 °C": {"log10_per_second": {"HSE06": -16.8, "HISS": -18.7, "r²SCAN": -16.3, "r²SCAN+rVV10": -16.4, "RPBE": -16.9}, "spread_in_decades": 2.4, "rate_over_that_with_D_for_every_moving_H": 2.7}, "forward at 400 °C": {"log10_per_second": {"HSE06": -4.4, "HISS": -5.6, "r²SCAN": -4.1, "r²SCAN+rVV10": -4.2, "RPBE": -4.5}, "spread_in_decades": 1.5, "rate_over_that_with_D_for_every_moving_H": 2.2}, "reverse at 125 °C": {"log10_per_second": {"HSE06": -5.7, "HISS": -8.2, "r²SCAN": -4.5, "r²SCAN+rVV10": -4.4, "RPBE": -3.3}, "spread_in_decades": 4.9, "rate_over_that_with_D_for_every_moving_H": 2.5}, "reverse at 400 °C": {"log10_per_second": {"HSE06": 2.2, "HISS": 0.7, "r²SCAN": 2.8, "r²SCAN+rVV10": 2.9, "RPBE": 3.6}, "spread_in_decades": 2.9, "rate_over_that_with_D_for_every_moving_H": 1.9}}, "electrons_in_HSE06": {"gap of Si, eV": 1.13, "start": {"iao_charges": {"H290": 0.04, "H291": 0.05, "Si96": 0.56, "Si95": 0.56}}, "top": {"iao_charges": {"H290": 0.04, "H291": -0.12, "Si96": 0.7, "Si95": 0.56}}, "end": {"iao_charges": {"H290": -0.16, "H291": -0.13, "Si96": 0.69, "Si95": 0.7}}}, "ends_in_HSE06": {"start": [{"atom": "H290", "bonds_angstrom": {"H291": 0.758}}, {"atom": "H291", "bonds_angstrom": {"H290": 0.758, "Hf140": 2.361}, "bond_angles_degrees": [83.3]}, {"atom": "Si96", "bonds_angstrom": {"O107": 1.677, "Si88": 2.385, "Si87": 2.437, "Si95": 2.489}, "bond_angles_degrees": [97.6, 102.7, 105.8, 110.9, 114.8, 123.0]}, {"atom": "Si95", "bonds_angstrom": {"O106": 1.651, "Si84": 2.372, "Si85": 2.405, "Si96": 2.489}, "bond_angles_degrees": [103.0, 103.4, 108.7, 110.2, 112.5, 118.9]}], "end": [{"atom": "H290", "bonds_angstrom": {"Si95": 1.505}}, {"atom": "H291", "bonds_angstrom": {"Si96": 1.474}}, {"atom": "Si96", "bonds_angstrom": {"H291": 1.474, "O107": 1.666, "Si88": 2.414, "Si87": 2.489}, "bond_angles_degrees": [96.0, 97.9, 107.5, 110.2, 119.5, 127.7]}, {"atom": "Si95", "bonds_angstrom": {"H290": 1.505, "O106": 1.64, "Si84": 2.308, "Si85": 2.352}, "bond_angles_degrees": [91.3, 91.9, 109.4, 112.0, 121.6, 123.0]}]}, "near_atoms_in_HSE06_angstrom": {"start": {"H291": [-1.68, 0.13, 2.49], "H290": [-1.77, -0.59, 2.73], "Si96": [1.18, -0.74, -1.17], "O107": [1.82, -0.52, 0.37], "Si87": [0.15, 1.06, -2.45], "H104": [-1.44, 2.46, 0.02], "Si95": [-0.71, -2.36, -1.29], "O106": [-1.37, -2.67, 0.19], "Si175": [2.87, -0.9, 1.57], "O201": [-0.11, 1.76, 3.39], "O242": [2.16, -0.64, 3.03], "Si92": [-3.57, 0.42, -1.37], "Si84": [-2.51, -1.43, -2.52], "O169": [-0.79, -2.81, 2.74], "Si88": [2.84, -1.57, -2.67], "Si160": [-1.37, -3.63, 1.48], "Si79": [-1.16, -0.18, -4.01], "O103": [-4.4, 0.32, 0.08], "O129": [3.26, -2.46, 1.41], "Hf140": [-0.81, 0.44, 4.67], "Si85": [0.22, -4.18, -2.55], "O220": [-0.25, -4.76, 1.21], "Si80": [1.53, -2.92, -4.07], "O139": [-0.44, -1.71, 4.95], "Si282": [-0.41, -3.19, 4.26], "O97": [3.04, -4.29, -0.94], "Si91": [4.1, -3.17, -1.55], "Si71": [0.16, -1.55, -5.39], "O173": [-2.63, -0.12, 5.36], "Si76": [-3.82, -2.84, -3.97], "O101": [-3.74, -5.02, -0.24], "Si77": [-1.13, 5.28, -3.91], "O143": [-3.54, -2.59, 5.08], "Si135": [-3.78, -1.17, 5.8]}, "top, those over 0.1 Å from the start": {"H291": [0.0, 0.0, 0.0], "H290": [-0.21, -1.0, -0.52], "Si96": [1.21, -0.46, -1.04], "O107": [2.14, -0.47, 0.34], "Si87": [0.09, 1.08, -2.54], "Si95": [-0.86, -2.47, -1.35], "O106": [-1.48, -2.82, 0.14], "Si175": [3.03, -0.92, 1.62]}, "end, those over 0.1 Å from the start": {"H291": [0.51, -1.29, -0.1], "H290": [-0.04, -1.68, -1.92], "Si96": [1.46, -0.51, -0.91], "O107": [2.44, -0.06, 0.37], "H104": [-1.53, 2.38, 0.02], "Si95": [-1.07, -2.71, -1.55], "O106": [-1.37, -2.71, 0.07], "Si175": [3.16, -0.73, 1.66], "O242": [2.3, -0.54, 3.05], "Si84": [-2.74, -1.54, -2.63], "O169": [-0.77, -2.72, 2.68], "Si88": [2.77, -1.62, -2.61], "Si79": [-1.23, -0.27, -3.96], "O103": [-4.27, 0.28, 0.12], "O129": [3.35, -2.33, 1.41], "Si85": [0.15, -4.41, -2.62], "Si80": [1.45, -2.99, -4.02], "Si282": [-0.38, -3.11, 4.2], "Si71": [0.09, -1.64, -5.37], "Si76": [-3.98, -2.93, -4.08], "Si77": [-1.21, 5.14, -3.99]}}, "other_routes_in_r²SCAN": ["Its top lies 0.14 eV over the given one's."], "run_times": ["r²SCAN relaxation in our DFT code (289 atoms): 156 s on 16 vCPUs (AMD EPYC).", "r²SCAN single point with a search for lower states in our DFT code, 5 runs (288 to 290 atoms): 184 to 666 s each on 32 vCPUs (AMD EPYC, AMD EPYC 9755, Intel Xeon).", "sketches of the reaction's routes from a model of springs: 4 s on 2 vCPUs (AMD EPYC).", "searches for saddles and their ends with a learned potential, and not DFT (290 atoms): 18 s on one shared H100.", "r²SCAN single point in our DFT code, 3 runs (290 atoms): 107 to 214 s each on 16 vCPUs (AMD EPYC, Intel Xeon).", "r²SCAN relaxation of a reaction's end in our DFT code, 7 runs (288 to 290 atoms): 189 to 775 s each on 16 vCPUs (AMD EPYC, AMD EPYC 9755, Intel Xeon).", "r²SCAN elastic band in our DFT code, 2 runs (290 atoms): 1,693 to 2,493 s each on 32 vCPUs (AMD EPYC 9755).", "HSE06 relaxation in our DFT code (289 atoms): 481 s on 32 vCPUs (AMD EPYC).", "HSE06 single point with a search for lower states in our DFT code, 5 runs (288 to 290 atoms): 74 to 78 s each on one H100.", "HSE06 relaxation of a reaction's end in our DFT code, 3 runs (288 to 290 atoms): 21 to 26 s each on one H100.", "HSE06 elastic band in our DFT code (290 atoms): 202 s on one H100.", "HISS single point with a search for lower states in our DFT code, 4 runs (288 to 290 atoms): 93 to 96 s each on one H100.", "HISS single point with a search for lower states in our DFT code (289 atoms): 100 s on one H200.", "RPBE single point with a search for lower states in our DFT code, 5 runs (288 to 290 atoms): 94 to 262 s each on 32 vCPUs (AMD EPYC, AMD EPYC 9755, Intel Xeon).", "r²SCAN+rVV10 single point with a search for lower states in our DFT code, 5 runs (288 to 290 atoms): 104 to 351 s each on 32 vCPUs (AMD EPYC, AMD EPYC 9755, Intel Xeon).", "r²SCAN displacements of hydrogen in our DFT code, 3 runs (290 atoms): 598 to 1,688 s each on 16 vCPUs (AMD EPYC, Intel Xeon)."]}